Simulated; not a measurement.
{"formula": "Nb3Se5Cl7", "space_group": "P2_1/m", "property": "the gap and the moments in a hybrid functional", "method": {"name": "a hybrid functional, starting from the crystal as relaxed in r²SCAN+rVV10", "program": "dft", "settings": {"hybrid": "r2SCANh"}, "run_in": "r²SCANh", "as_run": ["The DFT code calculated the crystal as relaxed in r²SCAN+rVV10, with no atom moved, in r²SCANh, which has 10% exact exchange at every range, with the rest of exchange and correlation from r²SCAN."], "in_general": "Bands and any moments are made self-consistent in the hybrid from the ground state's magnetic order, with atoms held and without spin–orbit coupling. The less a crystal screens, the more exact exchange it needs. In our tests against 125 nonmagnetic solids' measured gaps, HSE06 was mostly nearer where PBE0 gave under 5 eV, which averaged 0.5 too wide. PBE0 was nearer above. Beyond 6.5 eV both fell short. The DFT code gives the levels and the moments, and our own scripts find the band edges among them."}, "notes": ["The DFT code calculated the crystal as relaxed in r²SCAN+rVV10, with no atom moved, in r²SCANh, which has 10% exact exchange at every range, with the rest of exchange and correlation from r²SCAN."], "values": {"band_gap_by_r²SCANh_in_eV": 1.92}, "structure": {"cell": {"a": 7.62, "b": 12.661, "c": 8.093, "beta": 106.88}, "sites": [["Nb", "2e", 0.0958, 0.25, 0.018], ["Nb", "4f", 0.4769, 0.1096, 0.4405], ["Se", "2e", 0.0719, 0.25, 0.7322], ["Se", "4f", 0.2112, 0.5298, 0.3728], ["Se", "4f", 0.3131, 0.026, 0.6548], ["Cl", "2e", 0.2103, 0.25, 0.3713], ["Cl", "2e", 0.5547, 0.25, 0.6833], ["Cl", "2e", 0.6754, 0.25, 0.3525], ["Cl", "4f", 0.1078, 0.6171, 0.9613], ["Cl", "4f", 0.3526, 0.1169, 0.0984]], "relaxed_in": "r²SCAN+rVV10", "starting_structure": "a measured one from the Crystallography Open Database"}, "notes_on_the_results": {"notes": ["Band gap (r²SCANh): 1.92 eV, indirect, from the zone-boundary point k = (0.5, 0, 0) to the zone-boundary point k = (0, 0, 0.5). The least direct gap is 1.97 eV, at the zone-boundary point k = (0.5, 0, −0.5). r²SCAN+rVV10's own gap is 1.25 eV, and its least direct gap is 1.29 eV. Here k is in the reciprocal axes of the conventional cell."]}, "run_times": {"this_calculation": ["r²SCANh single point with band energies (30 atoms, 12 k-points, bands at 7 k-points): 54 s on 32 vCPUs (AMD EPYC)."]}}